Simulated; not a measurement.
{"formula": "C8H8Br2CoN4", "space_group": "I4_122", "property": "lattice thermal conductivity", "of": {"temperature_K": 300}, "method": {"name": "the phonons' Boltzmann equation with three-phonon, four-phonon and isotope scattering but none by spins, and wave-like tunnelling between branches, on forces from r²SCAN+rVV10", "program": "The DFT code, phono3py 4.13 and FourPhonon 1.3, with our own scripts for the force constants", "known_error": "In our tests near 300 K, some in PBEsol, crystals that were too anharmonic for this method or had imaginary modes came out at 0.3 to 4 times the measured value."}, "notes": ["The forces are those of the antiferromagnetic state that was calculated, at 0 K. Heat that the spins carry is left out, and so is their scattering of phonons. That scattering would lower the lattice's part, above all where the spins are disordered. In our test at 300 K, MnF₂, MnO and MnTe, and NiO and Fe₂O₃ with a U, came out at 0.7 to 1.4 times their measured conductivities, but Cr₂O₃ at 3.4 times.", "An element's sites are numbered in the order in which the structure lists them.", "Wavevectors q are in the reciprocal axes of the conventional cell.", "The remaining notes are on the crystal's structure and ground state.", "Without a U, the gap in r²SCAN+rVV10 of a compound with moments on an open d shell can be several times too narrow.", "r²SCAN+rVV10 can choose the wrong magnetic order, or give one to a crystal that really has none."], "caution": "Some of these results are doubtful; see the notes after them.", "structure": {"cell": {"a": 7.478, "c": 19.612}, "sites": [["Co", "4a", 0, 0, 0], ["C", "8f", 0.583, 0.25, 0.125], ["C", "8f", 0.9403, 0.25, 0.125], ["C", "16g", 0.1621, 0.679, 0.9249], ["N", "16g", 0.1418, 0.6581, 0.1743], ["H", "8f", 0.0849, 0.25, 0.125], ["H", "8f", 0.4386, 0.25, 0.125], ["H", "16g", 0.0919, 0.6141, 0.9663], ["Br", "8d", 0.2437, 0.2437, 0]], "relaxed_in": "r²SCAN+rVV10", "starting_structure": "a measured one from the Crystallography Open Database"}, "values": {"conductivity_W_per_m_K": null}, "ground_state": {"method": "r²SCAN+rVV10", "program": "dft", "energy_above_hull_meV_per_atom": 223, "magnetic_order": "antiferromagnetic"}, "notes_on_the_results": {"notes": ["The conductivity isn't settled, since the calculation gives its phonons a mean width of 21.3% of their frequencies, counting none as over 100%, which is too wide for the method, whose limit is 8%. That width may be the method's error, since the crystal has stiff bonds, with phonons up to 3221 cm⁻¹, and where such bonds swing, as in a molecular ion, this method can overstate four-phonon scattering. Without four-phonon scattering, whose calculated rates are unsure once they are so high, the mean width would be 2.7%. The fitted force constants give no imaginary phonon.", "The solution itself came to 0.75 W/(m K), as a mean over directions. That and the figures below may be far off, and count as no values. In our tests, crystals that were too anharmonic mostly came out at 0.4 to 0.9 times their measured conductivities, but CuI at 4 times. The force constants were fitted to the forces in 36 randomly displaced supercells, with Born charges found by perturbation theory with PBEsol+U, on the crystal as relaxed in that, with a U of 3.32 eV on Co.", "By direction, the solution came to 0.81 W/(m K) in the plane of a and b, and 0.63 along c.", "The heat capacity is 1.48 MJ/(m³ K). In displacements as large as classical thermal motion's, the cubic forces are 12% of the harmonic ones. The strongest bonds set that figure, which says little of a loosely held atom. Over all the modes, most of which carry little heat, the phonons' widths are on average 21.3% of their frequencies, and would be 2.7% without four-phonon scattering. Four-phonon collisions make 60% of the scattering of those that carry the heat.", "Half of the heat is carried by phonons below 40 cm⁻¹, and nine tenths below 170, in a spectrum that reaches 3221 and whose widest gap runs from 1624 to 3191. Half is carried by free paths of over 2.9 nm, in modes that hold 0.48% of the heat capacity. Half is carried by phonons that are faster than 1.8 km/s, and half by those that live longer than 1.8 ps. These medians follow whichever modes still carry the heat, so more scattering can raise them.", "By frequency, in steps of 50 cm⁻¹ from zero, the shares of the heat are 66, 16, 6, 6, 1 and 2%, with 4% above 300. By branch, counted from the lowest at each wavevector, the first 6 carry 12, 19, 20, 16, 5 and 3%, and the other 132 together 25%.", "These are the 8 modes with the largest shares of the heat on this mesh of 150 wavevectors, each with its number of equivalent wavevectors, its frequency, speed and lifetime, and their joint share: branch 3 at q = (0, 0, 1/3), ×2, 28 cm⁻¹, 4.7 km/s, 5.0 ps, 12.6%; branch 4 at q = (1/5, 1/5, 0), ×4, 40 cm⁻¹, 2.2 km/s, 4.2 ps, 7.1%; branch 2 at q = (0, 0, 1/3), ×2, 14 cm⁻¹, 2.4 km/s, 11 ps, 6.8%; branch 1 at q = (1/5, 0, 0), ×4, 17 cm⁻¹, 1.8 km/s, 4.5 ps, 6.0%; branch 2 at q = (1/5, 0, 1/3), ×8, 22 cm⁻¹, 1.9 km/s, 2.5 ps, 5.9%; branch 3 at q = (1/5, 0, 0), ×4, 31 cm⁻¹, 3.1 km/s, 1.2 ps, 4.7%; branch 4 at q = (1/5, 1/5, 1/3), ×8, 46 cm⁻¹, 1.8 km/s, 2.4 ps, 4.4%; branch 1 at q = (1/5, 0, 1/3), ×8, 20 cm⁻¹, 1.7 km/s, 1.8 ps, 3.5%. The modes nearest Γ also stand for the longer waves that the mesh misses, so their shares, and those of the lowest frequencies, depend on the mesh. The four-phonon rates are sampled at random, so the lifetime and share of a mode that is scattered mostly that way can be far off.", "It would be 43% higher without four-phonon scattering, the same with one isotope of each element, and the same by relaxation times. Tunnelling between modes gives 87% of it, or 0.65 W/(m K), which is left out of the shares of the heat above. Our own correction for the longest sound waves, which phono3py's mesh samples poorly, gives 2% of the conductivity. In grains of 100 nm, whose walls scatter every phonon, it is 0.74 W/(m K), or 99% as much. That includes 0.65 W/(m K) of tunnelling, which was calculated again with the walls' scattering added to the modes' widths. Of the heat in those grains, tunnelling aside, half is carried below 40 cm⁻¹ and nine tenths below 173, and the lowest three branches carry 49%. With tunnelling, the conductivity within such a grain is 0.81 W/(m K) along a, 0.81 along b and 0.62 along c. Tunnelling isn't calculated again for the mean values without four-phonon scattering and with one isotope of each element, but is held at 0.65 W/(m K).", "By the fitted force constants, the lowest optical mode at Γ is 44 cm⁻¹, moving the atoms mostly perpendicular to c, with 50% of its kinetic energy on Br and 27% on C (12% on C1); and the lowest mode of the waves that double the cell, at the zone-boundary point q = (0, 0, 1), is 24 cm⁻¹, moving the atoms mostly perpendicular to c, with 44% of its kinetic energy on C (22% on C3 and 21% on C1) and 43% on Br. Under 40 cm⁻¹ the fit can be off by tens of cm⁻¹, and can hide a weak instability. A mode can be low because its atoms are heavy, so these shares needn't show which atom is held most loosely.", "At 300 K its phonons are strongly damped. Heat then also shifts their frequencies, which is left out, and can change the value by a third or more. The widths and the four-phonon share may be too high, and the conductivity too low, since the crystal has stiff bonds, with phonons up to 3221 cm⁻¹, and where such bonds swing, as in a molecular ion, this method can overstate four-phonon scattering. Hydrogen's zero-point motion is large, and its effect on the force constants is left out. In our test, r²SCAN gave LiH 1.5 times its measured conductivity, and NaH 3 times a pressed pellet's.", "In its harmonic spectrum, by frozen waves, a mode at Γ or on the zone's boundary is too soft, beside the calculation's noise, to be sure of its frequency or that it's real."]}, "run_times": {"this_property": ["Drawing of randomly displaced supercells: 3 s on 4 vCPUs (AMD EPYC).", "r²SCAN+rVV10 single point, 40 runs (spin-polarised): from 41 s (138 atoms, 4 k-points) to 6.2 min (230 atoms, 2×2×2 k-mesh) on 16 vCPUs (AMD EPYC), summing to 78 min.", "PBEsol+U single point, 3 runs (46 atoms, spin-polarised): from 10 s (3×3×3 k-mesh) to 23 s (75 k-points) on 16 vCPUs (AMD EPYC), summing to 48 s.", "PBEsol+U search for the lowest filling of the orbitals (46 atoms, 9 k-points, spin-polarised, light settings): 75 s on 4 vCPUs (AMD EPYC).", "PBEsol+U relaxation (46 atoms, 3×3×3 k-mesh, spin-polarised, 8 steps): 30 s on 16 vCPUs (AMD EPYC).", "PBEsol+U single point with band energies, 3 runs (46 atoms, 75 k-points, spin-polarised): from 57 s (bands at 48 k-points) to 72 s (bands at 58 k-points) on 16 vCPUs (AMD EPYC), summing to 3.1 min.", "PBEsol+U DFPT permittivity and Born charges with their ground state (46 atoms, 32 k-points, 32-point k-mesh for the field's response in a reduced basis, spin-polarised): 7.6 min on 16 vCPUs (AMD EPYC).", "phono3py and FourPhonon, phonon Boltzmann transport with three-phonon scattering and randomly sampled four-phonon processes, after a fit of force constants to given forces (46 atoms, 150 three-phonon q-points): 15 min on 16 vCPUs (AMD EPYC).", "Together these used 28 vCPU-hours."]}}